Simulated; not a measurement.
{"formula": "C12H15N3S", "space_group": "P-1", "property": "electric field gradients and quadrupole couplings", "method": {"name": "r²SCAN+rVV10", "program": "dft", "known_error": "In our tests on 74 crystals, 83 quadrupole couplings of various elements lay typically 10% from the measured ones, and within 25% four times in five, though small ones can be far off."}, "notes": ["The gradients are for atoms at rest. Vzz is the tensor's principal value of largest size. A coupling is the size of eQVzz/h, for the isotope's tabulated quadrupole moment Q (Stone, IAEA, INDC(NDS)-0833, 2021). A site's number counts its element's sites in the structure's order.", "Our tests had no ²H, and no ¹⁴N in a molecule. Where water or a CH₃, NH₃ or NH₄ group turns, a measured coupling is an average, and can be far smaller.", "The remaining notes are on the crystal's structure and ground state.", "In a crystal of molecules, the gap in r²SCAN+rVV10 was typically 35 to 45% narrower than by G₀W₀ in our tests."], "caution": "Some of these results are doubtful; see the notes after them.", "structure": {"cell": {"a": 7.176, "b": 7.394, "c": 11.423, "alpha": 93.29, "beta": 105.34, "gamma": 102.77}, "sites": [["C", "2i", 0.0155, 0.272, 0.4683], ["C", "2i", 0.0639, 0.2215, 0.5858], ["C", "2i", 0.0829, 0.8254, 0.3547], ["C", "2i", 0.1312, 0.2527, 0.0164], ["C", "2i", 0.1802, 0.7253, 0.5897], ["C", "2i", 0.1824, 0.225, 0.1526], ["C", "2i", 0.2353, 0.4525, 0.0136], ["C", "2i", 0.2405, 0.4223, 0.2226], ["C", "2i", 0.279, 0.8238, 0.4134], ["C", "2i", 0.3106, 0.7835, 0.8127], ["C", "2i", 0.3278, 0.7736, 0.5311], ["C", "2i", 0.3285, 0.5524, 0.141], ["H", "2i", 0.0297, 0.7668, 0.0231], ["H", "2i", 0.0436, 0.8642, 0.2629], ["H", "2i", 0.0574, 0.1348, 0.175], ["H", "2i", 0.1281, 0.3084, 0.4208], ["H", "2i", 0.1087, 0.4622, 0.2347], ["H", "2i", 0.1691, 0.5311, 0.7174], ["H", "2i", 0.1782, 0.1559, 0.9608], ["H", "2i", 0.215, 0.2137, 0.6305], ["H", "2i", 0.3, 0.6911, 0.1501], ["H", "2i", 0.3069, 0.1586, 0.1755], ["H", "2i", 0.3448, 0.4342, 0.3133], ["H", "2i", 0.3941, 0.8624, 0.3676], ["H", "2i", 0.3973, 0.791, 0.9979], ["H", "2i", 0.4801, 0.773, 0.5783], ["H", "2i", 0.491, 0.5746, 0.1626], ["N", "2i", 0.2267, 0.6665, 0.7083], ["N", "2i", 0.2351, 0.5182, 0.9122], ["N", "2i", 0.3257, 0.7042, 0.9176], ["S", "2i", 0.3935, 0.0162, 0.8165]], "relaxed_in": "r²SCAN+rVV10", "starting_structure": "a measured one from the Crystallography Open Database"}, "values": {"sites": {"C1": {"Vzz_1e21_V_per_m2": 2.72, "asymmetry": 0.23}, "C2": {"Vzz_1e21_V_per_m2": 3.05, "asymmetry": 0.05}, "C3": {"Vzz_1e21_V_per_m2": 3.06, "asymmetry": 0.09}, "C4": {"Vzz_1e21_V_per_m2": 0.86, "asymmetry": 0.81}, "C5": {"Vzz_1e21_V_per_m2": -2.94, "asymmetry": 0.3}, "C6": {"Vzz_1e21_V_per_m2": 1.0, "asymmetry": 0.82}, "C7": {"Vzz_1e21_V_per_m2": 3.03, "asymmetry": 0.25}, "C8": {"Vzz_1e21_V_per_m2": 0.88, "asymmetry": 0.74}, "C9": {"Vzz_1e21_V_per_m2": 3.07, "asymmetry": 0.05}, "C10": {"Vzz_1e21_V_per_m2": 2.46, "asymmetry": 0.7}, "C11": {"Vzz_1e21_V_per_m2": 2.75, "asymmetry": 0.24}, "C12": {"Vzz_1e21_V_per_m2": 0.66, "asymmetry": 0.21}, "H1": {"Vzz_1e21_V_per_m2": 2.76, "asymmetry": 0.02, "isotope": "2H", "quadrupole_coupling_size_MHz": 0.191, "highest_NQR_line_MHz": 0.144}, "H2": {"Vzz_1e21_V_per_m2": 2.9, "asymmetry": 0.05, "isotope": "2H", "quadrupole_coupling_size_MHz": 0.2, "highest_NQR_line_MHz": 0.153}, "H3": {"Vzz_1e21_V_per_m2": 2.77, "asymmetry": 0.01, "isotope": "2H", "quadrupole_coupling_size_MHz": 0.191, "highest_NQR_line_MHz": 0.144}, "H4": {"Vzz_1e21_V_per_m2": 2.91, "asymmetry": 0.07, "isotope": "2H", "quadrupole_coupling_size_MHz": 0.201, "highest_NQR_line_MHz": 0.154}, "H5": {"Vzz_1e21_V_per_m2": 2.79, "asymmetry": 0.02, "isotope": "2H", "quadrupole_coupling_size_MHz": 0.193, "highest_NQR_line_MHz": 0.146}, "H6": {"Vzz_1e21_V_per_m2": 3.37, "asymmetry": 0.16, "isotope": "2H", "quadrupole_coupling_size_MHz": 0.233, "highest_NQR_line_MHz": 0.184}, "H7": {"Vzz_1e21_V_per_m2": 2.66, "asymmetry": 0.01, "isotope": "2H", "quadrupole_coupling_size_MHz": 0.184, "highest_NQR_line_MHz": 0.138}, "H8": {"Vzz_1e21_V_per_m2": 2.84, "asymmetry": 0.06, "isotope": "2H", "quadrupole_coupling_size_MHz": 0.196, "highest_NQR_line_MHz": 0.15}, "H9": {"Vzz_1e21_V_per_m2": 2.72, "asymmetry": 0.03, "isotope": "2H", "quadrupole_coupling_size_MHz": 0.188, "highest_NQR_line_MHz": 0.142}, "H10": {"Vzz_1e21_V_per_m2": 2.7, "asymmetry": 0.02, "isotope": "2H", "quadrupole_coupling_size_MHz": 0.186, "highest_NQR_line_MHz": 0.141}, "H11": {"Vzz_1e21_V_per_m2": 2.81, "asymmetry": 0.02, "isotope": "2H", "quadrupole_coupling_size_MHz": 0.194, "highest_NQR_line_MHz": 0.147}, "H12": {"Vzz_1e21_V_per_m2": 2.78, "asymmetry": 0.06, "isotope": "2H", "quadrupole_coupling_size_MHz": 0.192, "highest_NQR_line_MHz": 0.147}, "H13": {"Vzz_1e21_V_per_m2": 3.0, "asymmetry": 0.21, "isotope": "2H", "quadrupole_coupling_size_MHz": 0.207, "highest_NQR_line_MHz": 0.167}, "H14": {"Vzz_1e21_V_per_m2": 2.9, "asymmetry": 0.06, "isotope": "2H", "quadrupole_coupling_size_MHz": 0.2, "highest_NQR_line_MHz": 0.153}, "H15": {"Vzz_1e21_V_per_m2": 2.65, "asymmetry": 0.02, "isotope": "2H", "quadrupole_coupling_size_MHz": 0.183, "highest_NQR_line_MHz": 0.138}, "N1": {"Vzz_1e21_V_per_m2": -8.55, "asymmetry": 0.27, "Vzz_axis": "at 85° to the line to its nearest atom, an H", "isotope": "14N", "quadrupole_coupling_size_MHz": 4.22, "highest_NQR_line_MHz": 3.45}, "N2": {"Vzz_1e21_V_per_m2": -9.72, "asymmetry": 0.69, "Vzz_axis": "at 41° to its shortest bond (to C)", "isotope": "14N", "quadrupole_coupling_size_MHz": 4.8, "highest_NQR_line_MHz": 4.42}, "N3": {"Vzz_1e21_V_per_m2": -9.27, "asymmetry": 0.56, "Vzz_axis": "at 88° to the line to its nearest atom, an H", "isotope": "14N", "quadrupole_coupling_size_MHz": 4.58, "highest_NQR_line_MHz": 4.08}, "S": {"Vzz_1e21_V_per_m2": 21.4, "asymmetry": 0.6, "isotope": "33S", "quadrupole_coupling_size_MHz": 36.0, "highest_NQR_line_MHz": 19.0}}}, "ground_state": {"method": "r²SCAN+rVV10", "program": "dft", "energy_above_hull_meV_per_atom": 185, "magnetic_order": "none"}, "notes_on_the_results": {"notes": ["By Löwdin's projections, N1's p orbital along the axis of Vzz holds 1.62 electrons, and the two across it 1.23 each on average; N2's p orbital along the axis of Vzz holds 1.57 electrons, and the two across it 1.12 each on average; N3's p orbital along the axis of Vzz holds 1.60 electrons, and the two across it 1.17 each on average. These counts move charge from anions to cations, so they compare only between sites with like neighbours, and to about 0.03 electron. In our tests such counts followed large changes of a gradient, but not always those of about 10%.", "Where the asymmetry is near 1, Vzz's sign and axis say little."]}, "run_times": {"this_property": ["r²SCAN+rVV10 single point with electric field gradients (62 atoms, 80 k-points): 23 s on 16 vCPUs (Intel Xeon).", "r²SCAN+rVV10 single point (62 atoms, 80 k-points): 46 s on 16 vCPUs (Intel Xeon).", "Together these used 18 vCPU-minutes."]}}